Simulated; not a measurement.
{"formula": "Eu6OsO12", "space_group": "R-3", "property": "Mössbauer parameters", "of": {"nucleus": "189Os"}, "method": {"name": "r²SCAN", "program": "dft", "known_error": "These runs use the DFT code's usual PAW data, as the ground state did."}, "notes": ["The parameters are for atoms at rest. Velocities are for the γ ray of 36.2 keV. The coupling is eQVzz, for the ground level's tabulated quadrupole moment Q of +860 mb (Stone, IAEA, INDC(NDS)-0833, 2021).", "The hyperfine field rests on the calculated magnetic order, leaves out its orbital and dipolar parts, which can be as large, and isn't given as a value. It has hardly been tested at this nucleus, and may be several times off.", "The isomer shift is against a source of ¹⁸⁹Ir, from the density at the nucleus by a straight line that is fitted to the measured shifts of 5 sites. So few sites, none of them in an alloy, make the known error itself unsure, and three of them are complex ions, which we calculated in salts of our own choice. We haven't compared this nucleus's calculated couplings with measured ones.", "Spin–orbit coupling is left out, which can move the gradients at and beside Eu and Os. In our tests it moved some heavy elements' by next to nothing, and Bi's in Bi₂Se₃ by over half.", "The gradients are those of the magnetic state, whose order, uneven filling of the orbitals or slight distortion can give a site a gradient or an asymmetry that the structure's symmetry forbids.", "The gradient at Os depends on how its open d shell is filled, which spin–orbit coupling, left out here, can change. In our tests on four salts of Fe with nearly degenerate d orbitals, the splittings were mostly 1.6 to 3 times too large.", "The remaining notes are on the crystal's structure and ground state.", "r²SCAN can make the volume of a compound of divalent Eu 5% too small. It also binds trivalent Eu too weakly, by about 0.6 eV for each Eu atom beyond its usual error, in our test against measurement.", "The magnetic orders were compared without spin–orbit coupling, which is strong on Os, and can change which is lowest.", "r²SCAN can give a metal moments that are too large, or that the real one lacks, and can choose the wrong order."], "caution": "The crystal's structure or ground state is in some doubt; see the notes after the results.", "structure": {"cell": {"a": 9.911, "c": 9.565}, "sites": [["Eu", "18f", 0.0464, 0.2563, 0.6498], ["Os", "3a", 0, 0, 0], ["O", "18f", 0.0334, 0.2261, 0.402], ["O", "18f", 0.0432, 0.1823, 0.8923]], "relaxed_in": "r²SCAN", "starting_structure": "a guess, made by putting other elements into another crystal's structure, and relaxing or resizing it with learned potentials"}, "values": {"sites": {"Os": {"isomer_shift_mm_per_s": -0.98, "quadrupole_coupling_mm_per_s": -3.09, "Vzz_1e21_V_per_m2": -4.34, "asymmetry": 0, "Vzz_axis": "along c", "contact_hyperfine_field_T": null}}}, "ground_state": {"method": "r²SCAN", "program": "dft", "energy_above_hull_meV_per_atom": 0, "magnetic_order": "ferromagnetic", "kind_of_order_is_decided_in_this_method": false}, "notes_on_the_results": {"notes": ["At Os the calculation gives a contact hyperfine field of −65.4 T, counted as positive along the crystal's net spin moment.", "By Löwdin's projections in the DFT code, Os's d orbitals hold 5.54 electrons, and dxy + dx²−y² − (dxz + dyz)/2 − dz² is −0.20, with z along the axis of Vzz. These counts move charge from anions to cations, so they compare only between sites with like neighbours, and to about 0.03 electron. A positive imbalance makes Vzz more positive, but uneven p orbitals, which aren't counted, often outweigh it.", "The remaining notes are on the crystal's structure and ground state.", "Its Eu has a moment of about 6 μB, which marks it as trivalent, or nearly so. The real trivalent ion has no moment in its ground state, since its orbital moment, which is left out here, cancels its spin. r²SCAN also puts its one empty majority-spin 4f level at or just above the Fermi level, which closes any real gap or makes it far too narrow.", "The magnetic order is undecided, since the lowest states are too close to rank with confidence.", "The Os ions lie on a symmetry axis and, by a rough count from the net moment, may have their d level partly filled, and no run started from a Jahn–Teller distortion that alternates from ion to ion. So r²SCAN could have missed a gap that needs such a distortion, or an order of the orbitals or charges.", "r²SCAN puts europium's filled 4f states too high, which often closes a gap, and then makes its magnetic order unreliable. In that functional the crystal's electrons nearly fill whole bands, so the real one may well be a semiconductor.", "Spin–orbit coupling takes the ground state's density of states at the Fermi level from 0.71 to 0.53 per eV per atom. So large a change may come from a sharp peak, and is then unreliable."]}, "run_times": {"this_property": ["r²SCAN single point with electric field gradients (19 atoms, 800 k-points, spin-polarised): 2.9 min on 16 vCPUs (Intel Xeon).", "r²SCAN single point with electric field gradients on a coarser k-mesh as a check (19 atoms, 325 k-points, spin-polarised): 69 s on 16 vCPUs (Intel Xeon).", "r²SCAN single point (19 atoms, 432 k-points, spin-polarised): 98 s on 16 vCPUs (AMD EPYC).", "Together these used 91 vCPU-minutes."]}}